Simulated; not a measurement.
{"formula": "TiCo6Sn6", "space_group": "P6/mmm", "property": "Mössbauer parameters", "of": {"nucleus": "119Sn"}, "method": {"name": "r²SCAN", "program": "dft", "known_error": "In our tests its isomer shifts missed 27 measured ones by 0.12 mm/s on average, and its splittings were typically a quarter off, and too large for tin(II)."}, "notes": ["The parameters are for atoms at rest. Velocities are for the γ ray of 23.87 keV. The splitting has the sign of eQVzz, for the excited level's tabulated quadrupole moment Q of −132 mb (Stone, IAEA, INDC(NDS)-0833, 2021). A site's number counts its element's sites in the structure's order.", "The hyperfine field rests on the calculated magnetic order, leaves out its orbital and dipolar parts, and isn't given as a value. At Sb in Pd₂MnSb it was 15% too large (Phys. Rev. C 13, OSTI 7362589).", "The isomer shift is against CaSnO₃ or SnO₂, from the density at the nucleus by a straight line that is fitted to the measured shifts of 27 sites. How well it ranks similar crystals hasn't been tested.", "Spin–orbit coupling is left out, which can move the gradients at and beside Sn. In our tests it moved some heavy elements' by next to nothing, and Bi's in Bi₂Se₃ by over half.", "The gradients are those of the magnetic state, whose order, uneven filling of the orbitals or slight distortion can give a site a gradient or an asymmetry that the structure's symmetry forbids.", "The remaining notes are on the crystal's structure and ground state.", "r²SCAN puts the magnetic metals Cr, Fe and Co too low in energy beside many of their compounds, so one that has been made can seem unstable, most of all where that element is among its competing phases. r²SCAN puts grey tin, the reference for Sn, about 0.1 eV per atom too far below white tin, the metal (against the real difference in Mehl et al., arXiv:2010.07168). So a metal's formation energy can be about 0.1 eV too high for each Sn atom, as our fit to measured intermetallics also finds, with a wide scatter. That changes its energy above the hull only where elemental Sn is a competing phase.", "r²SCAN can give a metal moments that are too large, or that the real one lacks, and can choose the wrong order."], "structure": {"cell": {"a": 5.3, "c": 8.545}, "sites": [["Ti", "1a", 0, 0, 0], ["Co", "6i", 0.5, 0, 0.2479], ["Sn", "2c", "1/3", "2/3", 0], ["Sn", "2d", "1/3", "2/3", 0.5], ["Sn", "2e", 0, 0, 0.3272]], "relaxed_in": "r²SCAN", "starting_structure": "a guess, made by putting other elements into a known structure and scaling its cell"}, "values": {"sites": {"Sn1": {"isomer_shift_mm_per_s": 1.48, "quadrupole_splitting_mm_per_s": 1.19, "Vzz_1e21_V_per_m2": -14.3, "asymmetry": 0, "Vzz_axis": "along c", "contact_hyperfine_field_T": null}, "Sn2": {"isomer_shift_mm_per_s": 1.71, "quadrupole_splitting_mm_per_s": 1.63, "Vzz_1e21_V_per_m2": -19.7, "asymmetry": 0, "Vzz_axis": "along c", "contact_hyperfine_field_T": null}, "Sn3": {"isomer_shift_mm_per_s": 1.74, "quadrupole_splitting_mm_per_s": 0.32, "Vzz_1e21_V_per_m2": -3.88, "asymmetry": 0, "Vzz_axis": "along c (along its bonds to Sn and Ti)", "contact_hyperfine_field_T": null}}, "mean_isomer_shift_mm_per_s": 1.65}, "ground_state": {"method": "r²SCAN", "program": "dft", "energy_above_hull_meV_per_atom": 159, "magnetic_order": "antiferromagnetic"}, "notes_on_the_results": {"notes": ["At Sn1 the calculation gives a contact hyperfine field of size 14.5 T.", "At Sn2 the calculation gives a contact hyperfine field of zero.", "At Sn3 the calculation gives a contact hyperfine field of size 25.1 T.", "By Löwdin's projections, Sn1's valence shell holds 1.38 s and 3.11 p electrons, of which the p orbital along the axis of Vzz holds 1.14 electrons, and the two across it 0.98 each on average; Sn2's valence shell holds 1.43 s and 2.83 p electrons, of which the p orbital along the axis of Vzz holds 1.14 electrons, and the two across it 0.85 each on average; Sn3's valence shell holds 1.46 s and 2.97 p electrons, of which the p orbital along the axis of Vzz holds 0.99 electrons, and the two across it 0.99 each on average. These counts move charge from anions to cations, so they compare only between sites with like neighbours, and to about 0.03 electron. In our tests such counts followed large changes of a gradient, but not always those of about 10%. In a few test crystals an s electron was worth about +3.6 mm/s of shift, and a p electron −0.4."]}, "run_times": {"this_property": ["r²SCAN single point with electric field gradients, 2 runs (26 atoms, spin-polarised): 34 s (192 k-points) and 40 s (300 k-points) on 16 vCPUs (AMD EPYC).", "r²SCAN single point (26 atoms, 300 k-points, spin-polarised): 44 s on 16 vCPUs (AMD EPYC).", "Together these used 31 vCPU-minutes."]}}